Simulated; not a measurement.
{"formula": "SrCa4P8", "space_group": "C2/m", "property": "lattice thermal conductivity", "of": {"temperature_K": 600}, "method": {"name": "the phonons' Boltzmann equation with three-phonon, four-phonon and isotope scattering, and wave-like tunnelling between branches, on forces from r²SCAN", "program": "The DFT code, phono3py 4.13 and FourPhonon 1.3, with our own scripts for the force constants", "known_error": "In our test of r²SCAN near 300 K on 44 crystals that are bonded in three dimensions, it lay typically 13% above single crystals' measured values and 50% above polycrystals', and one in ten was off by a factor of 2."}, "notes": ["Sr and Ca are ordered here on sites with like surroundings, over which a real sample may mix them at random. The conductivity is the ordered model's. Scattering by disorder is left out, so the disordered alloy's may be several times lower, above all where it mixes unlike masses.", "The conductivity is a mean over directions, for the perfect lattice as it is at 0 K, whether or not that survives to this temperature.", "The force constants were fitted to the forces in 108 randomly displaced supercells, with Born charges found by perturbation theory with r²SCAN.", "The strongest bonds set the cubic forces' share, which says little of a loosely held atom.", "The carriers' medians are weighted by the heat that each mode carries, and that of the free path needn't be the product of the other two. These medians follow whichever modes still carry the heat, so more scattering can raise them.", "Branches are counted from the lowest at each wavevector.", "The phonons' mesh has 630 wavevectors, and a listed mode's share of the heat is that of all its equivalent wavevectors together. The modes nearest Γ also stand for the longer waves that the mesh misses, so their shares, and those of the lowest frequencies, depend on the mesh.", "Tunnelling between branches is in the conductivity, and is left out of the shares of the heat and of the medians.", "An element's sites are numbered in the order in which the structure lists them.", "Wavevectors q are in the reciprocal axes of the conventional cell. After ≡ comes the shortest equivalent one.", "The remaining notes are on the crystal's structure and ground state.", "The gap in r²SCAN is typically 20 to 30% too narrow, by our tests."], "values": {"conductivity_W_per_m_K": 2.1, "conductivity_by_axis_W_per_m_K": {"a": 2.1, "b": 1.8, "c": 2.6}, "principal_conductivities_W_per_m_K": [1.8, 2.0, 2.6], "isotopically_pure_conductivity_W_per_m_K": 2.2, "conductivity_in_100_nm_grains_W_per_m_K": 1.7, "conductivity_by_axis_within_one_100_nm_grain_W_per_m_K": {"a": 1.7, "b": 1.4, "c": 2.0}, "frequency_below_which_heat_is_carried_in_100_nm_grains_cm-1": {"50%": 76, "90%": 185}, "percent_of_heat_by_the_lowest_three_branches_in_100_nm_grains": 59, "lattice_thermal_diffusivity_mm2_per_s": 1.2, "isochoric_heat_capacity_MJ_per_m3_K": 1.74, "heat_carriers": {"median_free_path_nm": 14, "median_speed_km_per_s": 3.1, "median_lifetime_ps": 4.2, "percent_of_heat_capacity_that_carries_half_the_heat": 1.0}, "frequency_below_which_heat_is_carried_cm-1": {"50%": 63, "90%": 173}, "percent_of_heat_by_frequency_cm-1": {"0 to 25": 6, "25 to 50": 30, "50 to 75": 23, "75 to 100": 11, "100 to 125": 7, "125 to 150": 6, "150 to 175": 7, "175 to 200": 3, "200 to 225": 2, "over 225": 5}, "percent_of_heat_by_branch": {"1": 27, "2": 20, "3": 20, "4": 4, "5": 2, "6": 2, "7 to 39": 24}, "modes_that_carry_the_most_heat": [{"branch": 3, "at": "q = (0, 0, 1/7)", "equivalent_wavevectors": 2, "frequency_cm-1": 41, "speed_km_per_s": 6.1, "lifetime_ps": 24, "percent_of_heat": 4.0}, {"branch": 3, "at": "q = (1/9, 0, 0)", "equivalent_wavevectors": 2, "frequency_cm-1": 34, "speed_km_per_s": 6.1, "lifetime_ps": 20, "percent_of_heat": 2.9}, {"branch": 2, "at": "q = (1/9, 0, −1/7)", "equivalent_wavevectors": 2, "frequency_cm-1": 27, "speed_km_per_s": 3.6, "lifetime_ps": 45, "percent_of_heat": 2.7}, {"branch": 1, "at": "q = (0, 1/5, 1/7)", "equivalent_wavevectors": 4, "frequency_cm-1": 30, "speed_km_per_s": 3.5, "lifetime_ps": 29, "percent_of_heat": 2.6}, {"branch": 1, "at": "q = (1/9, 1/5, 0)", "equivalent_wavevectors": 4, "frequency_cm-1": 27, "speed_km_per_s": 3.4, "lifetime_ps": 28, "percent_of_heat": 2.2}, {"branch": 1, "at": "q = (1/9, 0, −1/7)", "equivalent_wavevectors": 2, "frequency_cm-1": 22, "speed_km_per_s": 3.1, "lifetime_ps": 46, "percent_of_heat": 2.0}, {"branch": 1, "at": "q = (0, 1/5, 0)", "equivalent_wavevectors": 2, "frequency_cm-1": 18, "speed_km_per_s": 3.2, "lifetime_ps": 48, "percent_of_heat": 1.9}, {"branch": 3, "at": "q = (0, 1/5, 0)", "equivalent_wavevectors": 2, "frequency_cm-1": 35, "speed_km_per_s": 6.2, "lifetime_ps": 12, "percent_of_heat": 1.8}], "heat_capacity_weighted_anharmonic_linewidth_percent_of_frequency": 2.3, "cubic_forces_at_classical_thermal_displacements_percent_of_harmonic": 25, "four_phonon_percent_of_heat_carrying_phonons_scattering": 12, "tunnelling_percent_of_conductivity": 12}, "structure": {"cell": {"a": 6.993, "b": 11.929, "c": 7.545, "beta": 107.18}, "sites": [["Sr", "2a", 0, 0, 0], ["Ca", "4g", 0, 0.3262, 0], ["Ca", "4h", 0, 0.1645, 0.5], ["P", "4i", 0.2805, 0, 0.7425], ["P", "4i", 0.4486, 0, 0.3386], ["P", "8j", 0.2221, 0.3453, 0.7332]], "relaxed_in": "r²SCAN", "starting_structure": "a calculated one, made by putting other elements into a structure from the Materials Project or the Crystallography Open Database and relaxing it with the learned potential PET-OMat"}, "ground_state": {"method": "r²SCAN", "program": "dft", "energy_above_hull_meV_per_atom": 7, "magnetic_order": "none"}, "notes_on_the_results": {"notes": ["The direction of the lowest principal value lies along b.", "The conductivity would be 14% higher without four-phonon scattering, and unchanged in the relaxation-time approximation.", "Our own correction for the longest sound waves, which phono3py's mesh samples poorly, gives 11% of the conductivity.", "The grains' walls are taken to scatter every phonon. The conductivity in grains includes 0.26 W/(m K) of tunnelling, which was calculated again with the walls' scattering added to the modes' widths. The values by axis within one grain include tunnelling.", "Tunnelling isn't calculated again for the mean values without four-phonon scattering and with one isotope of each element, but is held at 0.26 W/(m K).", "By the fitted force constants, the lowest optical mode at Γ is 85 cm⁻¹, with 74% of its kinetic energy on Sr, 15% on Ca (10% on Ca1) and 10% on P; and the lowest mode of the waves that double the cell, at the zone-boundary point q = (1, 0, 0) ≡ (0, 1, 0), is 64 cm⁻¹, with 62% of its kinetic energy on Sr, 27% on P (10% on P3) and 11% on Ca. A mode can be low because its atoms are heavy, so these shares needn't show which atom is held most loosely.", "A separate calculation of its harmonic spectrum, by frozen waves, found no imaginary mode at its own wavevectors."]}, "run_times": {"this_property": ["Drawing of randomly displaced supercells: 2 s on 4 vCPUs (AMD EPYC).", "r²SCAN single point, 106 runs: from 6 s (39 atoms, 2×2×2 k-mesh) to 21 s (65 atoms, 12 k-points) on 16 vCPUs (AMD EPYC), summing to 20 min.", "r²SCAN single point, 6 runs (39 atoms, 6 k-points): 18 to 21 s each on 4 vCPUs (AMD EPYC), summing to 2.0 min.", "r²SCAN DFPT permittivity and Born charges with their ground state (13 atoms, 84 k-points, further k-points of its own for the field's response): 49 s on 16 vCPUs (AMD EPYC).", "phono3py and FourPhonon, phonon Boltzmann transport with three-phonon scattering and randomly sampled four-phonon processes, after a fit of force constants to given forces (13 atoms, 630 three-phonon q-points): 8.2 min on 16 vCPUs (AMD EPYC).", "Together these used 7.9 vCPU-hours."]}}